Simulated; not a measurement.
{"formula": "Mg2CoAuN", "space_group": "P4/mmm", "property": "magnetic moments under pressure", "method": {"name": "r²SCAN, from cells of slightly less and more volume with the shape and atoms relaxed, at 0 K", "program": "dft", "known_error": "In our tests of r²SCAN on three strongly magnetic metals, the net moment's fall with pressure was within 12% of the measured one in two of them, but three times too small in YFe₂, and in 29 crystals whose d ln m/d ln V was 1 or more, another meta-GGA found no magnetic order in half, and typically differed by a factor of two in the rest."}, "notes": ["The values leave out spin–orbit coupling.", "The remaining notes are on the crystal's structure and ground state.", "r²SCAN can give a metal moments that are too large, or that the real one lacks, and can choose the wrong order.", "r²SCAN puts the magnetic metals Cr, Fe and Co too low in energy beside many of their compounds, so this crystal's energy above the hull may be too high."], "structure": {"cell": {"a": 4.315, "c": 3.667}, "sites": [["Mg", "2e", 0, 0.5, 0.5], ["Co", "1a", 0, 0, 0], ["Au", "1c", 0.5, 0.5, 0], ["N", "1b", 0, 0, 0.5]], "relaxed_in": "r²SCAN", "starting_structure": "a calculated one from the Alexandria database"}, "values": {"log_moment_slope_with_log_volume": 0.41, "hydrostatic_bulk_modulus_GPa": 114}, "ground_state": {"method": "r²SCAN", "program": "dft", "energy_above_hull_meV_per_atom": 143, "magnetic_order": "antiferromagnetic"}, "notes_on_the_results": {"notes": ["With 2% less and more volume (steps of 0.02 in ln V), and the shape and atoms relaxed, in the same magnetic order, the pressure changes by +2.38 and −2.17 GPa, which is a bulk modulus of 114 GPa. Each 1% of volume changes a by 0.43% and c by 0.15%.", "The integral of the spin density's size, which is 0.49 μB per atom, changes by −0.85% when squeezed and by +0.80% when stretched, so d ln m/d ln V is 0.41."]}, "run_times": {"this_property": ["r²SCAN relaxation in a fixed cell, 5 runs (10 atoms, 648 k-points, spin-polarised, 1 step): 6 to 20 s each on 16 vCPUs, summing to 66 s."]}}